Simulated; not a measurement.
{"formula": "PbPdNpSe3", "space_group": "P2_1/m", "property": "magnetic ground state among collinear orders", "method": {"name": "r²SCAN+rVV10", "program": "dft", "known_error": "On compounds of Ce, Yb and the actinides in our tests, it told rightly whether a magnet has a net moment or is an antiferromagnet in 29 of 41, and gave moments to 30 of 43 that have no magnetic order."}, "notes": ["The moments are spins alone, and a site's is that within a sphere whose radius is about 0.4 of its atom's shortest bond.", "A label such as Se2 counts that element's sites, in the structure's order.", "The values with spin–orbit coupling rest on a further run, with no atom moved and the spins started along c. All the others leave it out. A small change in an actinide's spin doesn't show that the coupling matters little.", "A partly filled 5f shell has several states in r²SCAN, and a calculation can end in one that is up to 0.1 eV per atom above the lowest, with another gap and another ranking of the magnetic orders. In our tests, r²SCAN's volumes for metals with moments on uranium, plutonium or americium ran from 6% too small to 15% too large.", "The moments on neptunium are the spins alone, without the orbital moment, which opposes the spin and is usually as large or larger. The real moments on neptunium, and their order, may be quite different, and in many such metals they vanish.", "DFT can miss strong correlation in the 5f bands of neptunium, so the real states at the Fermi level may be quite different.", "r²SCAN+rVV10 can give a metal moments that are too large, or that the real one lacks, and can choose the wrong order."], "caution": "Some of these results are doubtful; see the notes after them.", "structure": {"cell": {"a": 8.427, "b": 4.148, "c": 9.102, "beta": 104.71}, "sites": [["Pb", "2e", 0.1742, 0.25, 0.2387], ["Pd", "2e", 0.1048, 0.25, 0.5394], ["Np", "2e", 0.6775, 0.25, 0.1747], ["Se", "2e", 0.097, 0.25, 0.8584], ["Se", "2e", 0.5666, 0.25, 0.8453], ["Se", "2e", 0.7379, 0.25, 0.4885]], "relaxed_in": "r²SCAN+rVV10", "starting_structure": "a calculated one from the Alexandria database"}, "values": {"magnetic_order": "antiferromagnetic", "kind_of_order_is_decided_in_this_method": true, "net_moment_μB_per_formula_unit": 0.0, "site_moments_μB": {"Np": [3.38, -3.38], "Se2": [0.05, -0.05], "Se3": [0.04, -0.04]}, "with_spin_orbit": {"sizes_of_spin_moments_μB": {"Np": 3.19}}, "without_it_on_the_same_k_points": {"sizes_of_spin_moments_μB": {"Np": 3.38}}, "list_of_orders": [{"order": "the ground state's order (spins opposed in all of the Np–Np pairs at 4.13 Å, half at 7.25 Å and half at 7.27 Å)", "energy_meV_per_magnetic_atom": -6.8}, {"order": "spins opposed in half of the Np–Np pairs at 4.13 Å, 3/4 at 7.25 Å and 3/4 at 7.27 Å", "energy_meV_per_magnetic_atom": -3.8}, {"order": "parallel spins", "energy_meV_per_magnetic_atom": 0}, {"order": "spins opposed in none of the Np–Np pairs at 4.13 Å, half at 7.25 Å and none at 7.27 Å", "energy_meV_per_magnetic_atom": 2.9}]}, "ground_state": {"method": "r²SCAN+rVV10", "program": "dft", "energy_above_hull_meV_per_atom": null}, "notes_on_the_results": {"notes": ["By their coarse meshes of k-points, the list's energies can be several meV off.", "The crystal's relaxation moved far from the starting structure.", "The crystal's strongest bonds, judged by their lengths, formed layers before its relaxation, and now form a three-dimensional network.", "Spins are opposed in all of the Np–Np pairs at 4.15 Å and in half at 4.31 Å. The spins form (010) layers 2.1 Å apart, two up and two down.", "This is the lowest state found from 16 collinear starts. The list's distances and energies, per Np, are from rougher runs with fewer k-points, on the structure relaxed from parallel spins. With the two compared states relaxed and with the full k-points, this state lies 9.7 meV per Np below parallel spins. The list leaves out further states, from +8.1 up.", "In its magnetic order, a distortion strains the crystal by up to 0.2% and shifts atoms by up to 0.01 Å, which is averaged out in the structure that is given. Before that averaging, Np has 6 Se at 2.77 to 2.91 Å.", "The ground state's bands, in r²SCAN+rVV10, touch or overlap only slightly, and that functional can close a real gap."]}}